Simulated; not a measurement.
{"formula": "Sr2FeO3Cl", "space_group": "P4/nmm", "property": "lattice thermal conductivity", "of": {"temperature_K": 600}, "method": {"name": "the phonons' Boltzmann equation with three-phonon, four-phonon and isotope scattering but none by spins, and wave-like tunnelling between branches, on forces from r²SCAN+U", "program": "The DFT code, phono3py 4.13 and FourPhonon 1.3, with our own scripts for the force constants", "known_error": "In our test of r²SCAN near 300 K on 7 crystals with such strongly damped phonons, it was typically a factor of 1.4 from the measured value, and mostly too low. None of those was a metal or a magnet, or held hydrogen."}, "notes": ["The conductivity is a mean over directions, for the perfect lattice as it is at 0 K, whether or not that survives to this temperature.", "The force constants were fitted to the forces in 38 randomly displaced supercells, with Born charges found by perturbation theory with PBEsol+U, on the crystal as relaxed in that, with a U of 3.5 eV on Fe.", "The strongest bonds set the cubic forces' share, which says little of a loosely held atom.", "The carriers' medians are weighted by the heat that each mode carries, and that of the free path needn't be the product of the other two. These medians follow whichever modes still carry the heat, so more scattering can raise them.", "The carriers' speed along a direction is only its part that way, and the figures that name no direction are of the mean.", "Branches are counted from the lowest at each wavevector.", "The phonons' mesh has 507 wavevectors, and a listed mode's share of the heat is that of all its equivalent wavevectors together. The modes nearest Γ also stand for the longer waves that the mesh misses, so their shares, and those of the lowest frequencies, depend on the mesh. The four-phonon rates are sampled at random, so the lifetime and share of a mode that is scattered mostly that way can be far off.", "Tunnelling between branches is in the conductivity, and is left out of the shares of the heat and of the medians.", "An element's sites are numbered in the order in which the structure lists them.", "The heat capacity and the diffusivity too are the vibrations' alone.", "Wavevectors q are in the reciprocal axes of the conventional cell.", "The remaining notes are on the crystal's structure and ground state.", "In our tests on oxides, the gap in r²SCAN with a U missed measured ones by 0.5 eV on average, and was about as often too wide as too narrow.", "r²SCAN+U can choose the wrong magnetic order, or give one to a crystal that really has none."], "caution": "Some of these results are doubtful; see the notes after them.", "values": {"conductivity_W_per_m_K": 2.0, "conductivity_by_axis_W_per_m_K": {"a": 2.6, "b": 2.6, "c": 0.88}, "isotopically_pure_conductivity_W_per_m_K": 2.0, "conductivity_in_100_nm_grains_W_per_m_K": 1.8, "conductivity_by_axis_within_one_100_nm_grain_W_per_m_K": {"a": 2.3, "b": 2.3, "c": 0.8}, "frequency_below_which_heat_is_carried_in_100_nm_grains_cm-1": {"50%": 81, "90%": 371}, "percent_of_heat_by_the_lowest_three_branches_in_100_nm_grains": 48, "lattice_thermal_diffusivity_mm2_per_s": 0.81, "isochoric_heat_capacity_MJ_per_m3_K": 2.5, "heat_carriers": {"median_free_path_nm": 8.3, "median_speed_km_per_s": 2.7, "median_lifetime_ps": 2.8, "percent_of_heat_capacity_that_carries_half_the_heat": 1.5}, "heat_carriers_along_the_best_direction": {"median_speed_km_per_s": 2.4, "median_lifetime_ps": 2.7, "percent_of_heat_capacity_that_carries_half_the_heat": 1.0}, "heat_carriers_along_the_worst_direction": {"median_speed_km_per_s": 1.7, "median_lifetime_ps": 5.7, "percent_of_heat_capacity_that_carries_half_the_heat": 0.21}, "frequency_below_which_heat_is_carried_cm-1": {"50%": 70, "90%": 356}, "percent_of_heat_by_frequency_cm-1": {"0 to 50": 31, "50 to 100": 34, "100 to 150": 8, "150 to 200": 6, "200 to 250": 3, "250 to 300": 5, "300 to 350": 4, "350 to 400": 3, "400 to 450": 2, "over 450": 4}, "percent_of_heat_by_branch": {"1": 20, "2": 20, "3": 14, "4": 6, "5": 6, "6": 2, "7 to 42": 33}, "modes_that_carry_the_most_heat": [{"branch": 3, "at": "q = (1/13, 0, 0)", "equivalent_wavevectors": 4, "frequency_cm-1": 37, "speed_km_per_s": 5.5, "lifetime_ps": 13, "percent_of_heat": 6.0}, {"branch": 1, "at": "q = (1/13, 0, 0)", "equivalent_wavevectors": 4, "frequency_cm-1": 20, "speed_km_per_s": 3.1, "lifetime_ps": 22, "percent_of_heat": 3.4}, {"branch": 2, "at": "q = (1/13, 0, 1/3)", "equivalent_wavevectors": 8, "frequency_cm-1": 35, "speed_km_per_s": 3.4, "lifetime_ps": 7.1, "percent_of_heat": 2.6}, {"branch": 2, "at": "q = (1/13, 0, 0)", "equivalent_wavevectors": 4, "frequency_cm-1": 27, "speed_km_per_s": 4.0, "lifetime_ps": 9.6, "percent_of_heat": 2.4}, {"branch": 1, "at": "q = (1/13, 1/13, 0)", "equivalent_wavevectors": 4, "frequency_cm-1": 26, "speed_km_per_s": 2.7, "lifetime_ps": 18, "percent_of_heat": 1.9}, {"branch": 2, "at": "q = (2/13, 1/13, 1/3)", "equivalent_wavevectors": 16, "frequency_cm-1": 51, "speed_km_per_s": 3.1, "lifetime_ps": 4.2, "percent_of_heat": 1.8}, {"branch": 2, "at": "q = (1/13, 1/13, 1/3)", "equivalent_wavevectors": 8, "frequency_cm-1": 34, "speed_km_per_s": 2.6, "lifetime_ps": 8.9, "percent_of_heat": 1.7}, {"branch": 2, "at": "q = (2/13, 1/13, 0)", "equivalent_wavevectors": 8, "frequency_cm-1": 46, "speed_km_per_s": 3.6, "lifetime_ps": 5.6, "percent_of_heat": 1.7}], "heat_capacity_weighted_anharmonic_linewidth_percent_of_frequency": 7.0, "cubic_forces_at_classical_thermal_displacements_percent_of_harmonic": 23, "four_phonon_percent_of_heat_carrying_phonons_scattering": 19, "tunnelling_percent_of_conductivity": 22}, "structure": {"origin_choice": 2, "cell": {"a": 3.931, "c": 14.375}, "sites": [["Sr", "2c", 0.25, 0.25, 0.0958], ["Sr", "2c", 0.25, 0.25, 0.343], ["Fe", "2c", 0.25, 0.25, 0.7937], ["O", "2c", 0.25, 0.25, 0.9256], ["O", "4f", 0.75, 0.25, 0.2297], ["Cl", "2c", 0.25, 0.25, 0.5764]], "relaxed_in": "r²SCAN+U (U = 2.5 eV on Fe)", "starting_structure": "a measured one from the Crystallography Open Database"}, "ground_state": {"method": "r²SCAN+U", "program": "dft", "energy_above_hull_meV_per_atom": 0, "magnetic_order": "antiferromagnetic"}, "notes_on_the_results": {"notes": ["The forces are those of the antiferromagnetic state that was calculated, at 0 K. Its spins then have less symmetry than the crystal, so the fit averages the force constants over their domains, and misses the harmonic forces by 0.7%. Heat that the spins carry is left out, and so is their scattering of phonons. That scattering would lower the lattice's part, above all where the spins are disordered. In our test at 300 K, MnF₂, MnO and MnTe, and NiO and Fe₂O₃ with a U, came out at 0.7 to 1.4 times their measured conductivities, but Cr₂O₃ at 3.4 times.", "The conductivity would be 25% higher without four-phonon scattering, and unchanged in the relaxation-time approximation.", "Our own correction for the longest sound waves, which phono3py's mesh samples poorly, gives 8% of the conductivity.", "The grains' walls are taken to scatter every phonon. The conductivity in grains includes 0.45 W/(m K) of tunnelling, which was calculated again with the walls' scattering added to the modes' widths. The values by axis within one grain include tunnelling.", "Tunnelling isn't calculated again for the mean values without four-phonon scattering and with one isotope of each element, but is held at 0.45 W/(m K).", "By the fitted force constants, the lowest optical mode at Γ is 57 cm⁻¹, moving the atoms mostly perpendicular to c, with 60% of its kinetic energy on Sr (39% on Sr2 and 22% on Sr1), 18% on Fe and 13% on O (11% on O2); and the lowest mode of the waves that double the cell, at Z, is 30 cm⁻¹, moving the atoms mostly perpendicular to c, with 60% of its kinetic energy on Sr (38% on Sr1 and 22% on Sr2), 20% on Fe and 16% on O (10% on O2). Under 40 cm⁻¹ the fit can be off by tens of cm⁻¹, and can hide a weak instability. A mode can be low because its atoms are heavy, so these shares needn't show which atom is held most loosely.", "At 600 K its phonons are strongly damped. Heat then also shifts their frequencies, which is left out, and can change the value by a third or more.", "A separate calculation of its harmonic spectrum, by frozen waves, found no imaginary mode at its own wavevectors."]}, "run_times": {"this_property": ["Drawing of randomly displaced supercells: 1 s on 4 vCPUs (AMD EPYC).", "r²SCAN+U single point, 42 runs (spin-polarised): from 14 s (84 atoms, 2 k-points) to 1.9 min (140 atoms, 2×2×2 k-mesh) on 16 vCPUs, summing to 25 min.", "PBEsol+U single point (28 atoms, 18 k-points, spin-polarised): 13 s on 4 vCPUs (AMD EPYC).", "PBEsol+U single point (28 atoms, 100 k-points, spin-polarised): 14 s on 16 vCPUs (AMD EPYC).", "PBEsol+U relaxation (28 atoms, 18 k-points, spin-polarised, 6 steps): 14 s on 16 vCPUs (AMD EPYC).", "PBEsol+U single point with band energies, 2 runs (28 atoms, 100 k-points, spin-polarised): 21 s (bands at 12 k-points) and 39 s (bands at 39 k-points) on 16 vCPUs (AMD EPYC).", "PBEsol+U DFPT permittivity and Born charges with their ground state (28 atoms, 32 k-points, further k-points of its own for the field's response, spin-polarised): 60 s on 16 vCPUs (AMD EPYC).", "phono3py and FourPhonon, phonon Boltzmann transport with three-phonon scattering and randomly sampled four-phonon processes, after a fit of force constants to given forces (14 atoms, 507 three-phonon q-points): 2.4 min on 16 vCPUs (Intel Xeon).", "Together these used 8.0 vCPU-hours."]}}